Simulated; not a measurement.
{"formula": "Tl3NbS4", "space_group": "P-1", "property": "electric field gradients and quadrupole couplings", "method": {"name": "r²SCAN+rVV10", "program": "dft", "known_error": "In our tests on 74 crystals, 83 quadrupole couplings of various elements lay typically 10% from the measured ones, and within 25% four times in five, though small ones can be far off."}, "notes": ["The gradients are for atoms at rest. Vzz is the tensor's principal value of largest size. A coupling is the size of eQVzz/h, for the isotope's tabulated quadrupole moment Q (Stone, IAEA, INDC(NDS)-0833, 2021). A site's number counts its element's sites in the structure's order.", "Spin–orbit coupling is left out, which can move the gradients at and beside Tl. In our tests it moved some heavy elements' by next to nothing, and Bi's in Bi₂Se₃ by over half.", "We haven't compared a gradient at Tl1, Tl2 and Tl3 with measurement, so the known error doesn't cover it.", "The remaining notes are on the crystal's structure and ground state.", "The gap in r²SCAN+rVV10 is typically 20 to 30% too narrow, by our tests.", "With spin–orbit coupling a gap in r²SCAN+rVV10 is usually too narrow, so it needn't be nearer the real one than the gap without."], "values": {"sites": {"Tl1": {"Vzz_1e21_V_per_m2": -12.0, "asymmetry": 0.22}, "Tl2": {"Vzz_1e21_V_per_m2": 8.46, "asymmetry": 0.13}, "Tl3": {"Vzz_1e21_V_per_m2": 9.53, "asymmetry": 0.13}, "Nb": {"Vzz_1e21_V_per_m2": -2.61, "asymmetry": 0.07, "Vzz_axis": "at 55° to its shortest bond (to S)", "isotope": "93Nb", "quadrupole_coupling_size_MHz": 20.2, "highest_NQR_line_MHz": 3.36}, "S1": {"Vzz_1e21_V_per_m2": -2.37, "asymmetry": 0.8, "isotope": "33S", "quadrupole_coupling_size_MHz": 3.97, "highest_NQR_line_MHz": 2.19}, "S2": {"Vzz_1e21_V_per_m2": -1.87, "asymmetry": 0.25, "isotope": "33S", "quadrupole_coupling_size_MHz": 3.14, "highest_NQR_line_MHz": 1.59}, "S3": {"Vzz_1e21_V_per_m2": -2.28, "asymmetry": 0.4, "isotope": "33S", "quadrupole_coupling_size_MHz": 3.82, "highest_NQR_line_MHz": 1.96}, "S4": {"Vzz_1e21_V_per_m2": -2.36, "asymmetry": 0.71, "isotope": "33S", "quadrupole_coupling_size_MHz": 3.96, "highest_NQR_line_MHz": 2.14}}}, "structure": {"cell": {"a": 6.355, "b": 6.389, "c": 11.556, "alpha": 94.67, "beta": 95.64, "gamma": 105.58}, "sites": [["Tl", "2i", 0.0364, 0.0405, 0.2799], ["Tl", "2i", 0.2485, 0.7554, 0.0025], ["Tl", "2i", 0.2774, 0.7353, 0.4962], ["Nb", "2i", 0.4587, 0.4683, 0.7547], ["S", "2i", 0.1835, 0.5362, 0.2355], ["S", "2i", 0.2798, 0.2936, 0.5759], ["S", "2i", 0.2936, 0.2987, 0.9024], ["S", "2i", 0.4606, 0.8255, 0.7638]], "relaxed_in": "r²SCAN+rVV10", "starting_structure": "a calculated one from the Open Quantum Materials Database"}, "ground_state": {"method": "r²SCAN+rVV10", "program": "dft", "energy_above_hull_meV_per_atom": 0, "magnetic_order": "none"}, "notes_on_the_results": {"notes": ["By Löwdin's projections, Nb's d orbitals hold 3.81 electrons, and dxy + dx²−y² − (dxz + dyz)/2 − dz² is −0.03, with z along the axis of Vzz. These counts move charge from anions to cations, so they compare only between sites with like neighbours, and to about 0.03 electron. A positive imbalance makes Vzz more positive, but uneven p orbitals, which aren't counted, often outweigh it."]}, "run_times": {"this_property": ["r²SCAN+rVV10 single point with electric field gradients (16 atoms, 100 k-points): 27 s on 16 vCPUs (Intel Xeon).", "r²SCAN+rVV10 single point (16 atoms, 100 k-points): 48 s on 16 vCPUs (Intel Xeon).", "Together these used 20 vCPU-minutes."]}}